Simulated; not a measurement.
{"formula": "TlZnRhF6", "space_group": "Imma", "property": "electric field gradients and quadrupole couplings", "method": {"name": "r²SCAN", "program": "dft", "known_error": "In our tests on 74 crystals, 83 quadrupole couplings of various elements lay typically 10% from the measured ones, and within 25% four times in five, though small ones can be far off."}, "notes": ["The gradients are for atoms at rest. Vzz is the tensor's principal value of largest size. A coupling is the size of eQVzz/h, for the isotope's tabulated quadrupole moment Q (Stone, IAEA, INDC(NDS)-0833, 2021). A site's number counts its element's sites in the structure's order.", "Spin–orbit coupling is left out, which can move the gradients at and beside Tl. In our tests it moved some heavy elements' by next to nothing, and Bi's in Bi₂Se₃ by over half.", "We haven't compared a gradient at Tl with measurement, so the known error doesn't cover it.", "The remaining notes are on the crystal's structure and ground state.", "In our tests on compounds of Rh, Ir, Pd, Pt or Au with oxygen or a halogen, the gap in r²SCAN was typically 30 to 50% narrower than HSE06's, which may itself be too wide."], "caution": "Some of these results are doubtful; see the notes after them.", "structure": {"cell": {"a": 7.261, "b": 7.26, "c": 10.567}, "sites": [["Tl", "4e", 0, 0.25, 0.5745], ["Zn", "4c", 0.25, 0.25, 0.25], ["Rh", "4a", 0, 0, 0], ["F", "4e", 0, 0.25, 0.3185], ["F", "4e", 0, 0.25, 0.9236], ["F", "16j", 0.2038, 0.0501, 0.1189]], "relaxed_in": "r²SCAN", "starting_structure": "a calculated one from the Alexandria database"}, "values": {"sites": {"Tl": {"Vzz_1e21_V_per_m2": -4.95, "asymmetry": 0.29}, "Zn": {"Vzz_1e21_V_per_m2": -3.73, "asymmetry": 0.0, "Vzz_axis": "towards a neighbouring F", "isotope": "67Zn", "quadrupole_coupling_size_MHz": 11.0, "highest_NQR_line_MHz": 3.3}, "Rh": {"Vzz_1e21_V_per_m2": 4.36, "asymmetry": 0.21}, "F1": {"Vzz_1e21_V_per_m2": 7.48, "asymmetry": 0.81}, "F2": {"Vzz_1e21_V_per_m2": 16.3, "asymmetry": 0.71}, "F3": {"Vzz_1e21_V_per_m2": 14.6, "asymmetry": 0.35}}}, "ground_state": {"method": "r²SCAN", "program": "dft", "energy_above_hull_meV_per_atom": 6, "magnetic_order": "none"}, "notes_on_the_results": {"notes": ["Among the atoms of Zn, Vzz lies along 2 different directions.", "Where the asymmetry is near 1, Vzz's sign and axis say little."]}, "run_times": {"this_property": ["r²SCAN single point with electric field gradients (18 atoms, 5×5×5 k-mesh): 14 s on 4 vCPUs (AMD EPYC)."]}}